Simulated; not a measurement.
{"formula": "La3VO6", "space_group": "Cmc2_1", "property": "magnetic ordering temperature, exchange couplings and magnons", "method": {"name": "r²SCAN+U (U = 1 eV on V) fit to collinear orders' energies, with a classical Monte Carlo", "program": "The DFT code and UppASD 6.0.2", "known_error": "On oxides and fluorides with a U it was mostly too low, and came within a quarter of the measured ordering temperature for 7 of 9 in our first test but only 1 of 11 in a second, where it gave 0.1 to 2 times the measured one, and it was far too high for a ferromagnetic iodide."}, "notes": ["These values belong to the calculated collinear order, which may well not be the real one, and another order would have others.", "The couplings are from the energies of collinear orders, with the relaxed crystal held. 14 runs were made, in cells of up to 40 atoms. The k-meshes have 16 to 32 points.", "The magnons are from linear spin-wave theory without anisotropy.", "The Curie–Weiss temperature is much rougher than an ordering temperature, and can have the wrong sign where couplings compete.", "A coupling's neighbours are the number of such pairs that an atom of its first site has, on average.", "With the same couplings, quantum spins S would have mean-field and Curie–Weiss temperatures (S + 1)/S times as large as these classical ones.", "With a U the couplings and magnons may still be too strong. Classical spins order too low, which can hide that in the temperature.", "The remaining notes are on the crystal's structure and ground state.", "In our tests on oxides, the gap in r²SCAN with a U missed measured ones by 0.5 eV on average, and was about as often too wide as too narrow.", "r²SCAN+U can choose the wrong magnetic order, or give one to a crystal that really has none."], "caution": "The crystal's structure or ground state is in some doubt; see the notes after the results.", "values": {"curie_temperature_K": 3.3, "mean_field_temperature_K": 4.5, "curie_weiss_temperature_K": 4.5, "model_keeps_the_order": true, "magnon_bandwidth_meV": 1.8, "spin_wave_stiffness_meV_Å2": 6.2, "exchange_stiffness_pJ_per_m": 0.03, "mean_spins_with_what_they_induce_μB": {"V": 2.0}, "chief_couplings": [{"pair": "V–V", "distance_Å": 5.39, "neighbours": 2, "J_meV": 0.21}, {"pair": "V–V", "distance_Å": 5.68, "neighbours": 4, "J_meV": 0.11}, {"pair": "V–V", "distance_Å": 5.74, "neighbours": 2, "J_meV": 0.1}, {"pair": "V–V", "distance_Å": 7.56, "neighbours": 4, "J_meV": 0.02}, {"pair": "V–V", "distance_Å": 7.83, "neighbours": 2, "J_meV": 0.01}]}, "structure": {"cell": {"a": 9.417, "b": 11.841, "c": 5.742}, "sites": [["La", "4a", 0, 0.1051, 0], ["La", "8b", 0.1945, 0.3928, 0.0368], ["V", "4a", 0, 0.3074, 0.5739], ["O", "4a", 0, 0.286, 0.2439], ["O", "4a", 0, 0.453, 0.7151], ["O", "8b", 0.1518, 0.2391, 0.7425], ["O", "8b", 0.1593, 0.012, 0.2712]], "relaxed_in": "r²SCAN+U (U = 1 eV on V)", "starting_structure": "a calculated one from the Alexandria database"}, "ground_state": {"method": "r²SCAN+U", "program": "dft", "energy_above_hull_meV_per_atom": 64, "magnetic_order": "ferromagnetic", "kind_of_order_is_decided_in_this_method": false}, "notes_on_the_results": {"notes": ["They are fitted to E = −Σ J e·e over pairs of unit vectors, so a positive J favours parallel spins. There are 5 couplings, out to 7.8 Å, which take in those of longer bonds. The fit misses the energies by 0.01 meV per spin, where those energies span 0.88 meV per spin.", "All of one atom's couplings add up to: V +1.15 meV.", "In the model this order is stable against every small turn, so no spiral, canting or other order lies lower.", "The remaining notes are on the crystal's structure and ground state.", "The magnetic order is undecided, since the lowest states are too close to rank with confidence.", "The gap depends on the order: in r²SCAN+U and on the same k-points, another state, with opposed spins and no net moment, has a gap that is 0.11 eV wider."]}, "run_times": {"this_property": ["r²SCAN+U single point, 2 runs (20 atoms, 32 k-points, spin-polarised): 30 to 43 s each on 4 vCPUs (AMD EPYC).", "r²SCAN+U single point, 12 runs (40 atoms, spin-polarised): from 14 s (16 k-points) to 29 s (18 k-points) on 16 vCPUs, summing to 4.2 min.", "UppASD, classical Heisenberg Monte Carlo temperature scan with the model's ground state and spin waves (2 spins and 14 couplings per cell, supercells of some thousands of spins): 23 s on 16 vCPUs (AMD EPYC).", "Together these used 78 vCPU-minutes."]}}